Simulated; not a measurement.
{"film": "amorphous In–Ga–Zn oxide (In:Ga:Zn = 4:1:1)", "defect": "one H in an oxygen vacancy", "series": "Single H atoms in oxygen vacancies in amorphous In–Ga–Zn oxide (In:Ga:Zn = 4:1:1), from site to site", "method": "Plane-wave PAW DFT in our DFT code, at the one k-point (¼, ¼, ¼) and at the film's own fixed lattice. r²SCAN found the structures, with the middle of a smooth cutoff at 330 eV in the searches and then at 540 eV. HSE06, DD-PBE0 and HISS are single points at those structures, at 510 eV. DD-PBE0 has 1/ε∞ = 0.257 of exact exchange, by the film's calculated ε∞, and HISS is a double range-separated hybrid. An even number of electrons was relaxed without spin, and then tested for a lower magnetic state in r²SCAN, but in the hybrids only at saddles with a narrow gap. \"HSE06, relaxed\" is no single point, but has each structure converged again in HSE06. At each charge DFT relaxed starting structures about the site, and for a full shell that stayed there a learned potential proposed more. The lowest form at the site was taken, which needn't be the lowest in the cell. Where hops were searched, it then settled, step by step, into any lower minimum that it reaches with its electrons kept, either over less than 0.2 eV or, if that minimum is no hop away, by a way no higher than its lowest hop. Values are for the settled form unless they say otherwise. Only forms with the H on metal were searched, and a hydroxyl beside trapped electrons may lie lower. Further electrons count as the defect's if a metal within 4.2 Å of the H has a good share of them, so their trap may be a new bond beside it. Some starts at −1 moved metals or an O by 1 to 3 Å to make room for one, and how fast such a form arises is unknown. The learned potential followed up only the first round of those starts, and only where that gave a new or lower form. A formation energy has the Fermi level at the conduction edge, counts O from ½O₂ and H from ½H₂ at rest, and has Kumagai and Oba's correction for a charge's images. A level (q/q′) is the Fermi level at which those charges tie. Levels are counted from the same method's conduction edge in the perfect cell, with its atoms at rest, so a negative one is in the gap and a positive one in the band. That edge is at Γ, from a 2×2×2 mesh. Electrons that spread over more than a quarter of the atoms are the band's, and give no value. Atoms' shares and charges, lengths and harmonic wavenumbers are r²SCAN's. A free energy adds the ideal gas and three modes for each atom that comes or goes, and no other change in the film's vibrations or edges. To see whether the glass itself had relaxed, each full shell's form was undone, with any missing O put back in the best of up to 25 holes. A form one hop away wasn't, and may include such a gain. It's the end of one of the lowest few hops, and others may end lower. In, Ga and Zn count as bonded to O within 2.65, 2.35 and 2.5 Å, and to H within 2.45, 2.2 and 2.25. A bond to O is broken or made if it passes that by 0.15 Å on both sides. Coordinates are in Å from the O, the vacant site, the H or the middle of two H.", "film's_making": "The film is modelled by 7 cubic, periodic and stoichiometric cells of 174 atoms, with no surface and no hydrogen of their own. A learned potential cooled each from a melt, at 10 K/ps from 1,900 to 700 K, at no pressure. 1 more of this film's cells was dropped for beginning to crystallise. r²SCAN relaxed the cells to zero pressure, though a cube keeps a shear stress of about 1 GPa, and aged them: it put a vacancy (neutral, and +2) or a proton at each O, or a hydride beside each metal atom, relaxed, undid that and relaxed again, and kept any form that was over 0.04 eV lower with no O–O or metal–metal bond. A wider search can still find lower ones. A sputtered or ALD film isn't made so, and its structure may differ.", "known_errors": "At 34 sites r²SCAN's search was repeated with twice the effort and another seed. Of their 60 forms, 49 kept their energy within 0.05 eV. Seven came out lower, by up to 0.4 eV (about 30% of r²SCAN's gap), and four higher, by up to 0.75. Forms in five compositions were relaxed again in cells eight times as large, in r²SCAN at the lower cutoff and with no new search. Some bare vacancies then gave their electrons to the band, and fell by 0.4 to 1.5 eV (30% of r²SCAN's gap or more), so the small cell can hold forms that a film wouldn't. They were all three neutral ones whose filled level lay within 0.3 eV of the conduction edge, three of 13 from there to 0.7, and seven of nine at +1 within 0.6, but none of 13 deeper forms. With electrons kept at the defect, 39 levels moved by 0.05 eV (root mean square; 4% of that gap), and 81 formation energies by 0.06, but 20 others, in which more than five atoms move over 0.5 Å, by 0.18 (15%). At the same structures, 16 r²SCAN levels differed in VASP by 0.04 eV, and 40 formation energies by 0.07 (root mean squares; 3 and 5% of the gap). From each method's conduction edge, 29 levels lay on average 0.57 eV higher in r²SCAN than in the RPA with G₀W₀'s edge, and 0.40 higher in HSE06 (19 and 14% of G₀W₀'s gap). DD-PBE0's and HISS's differed from the RPA's by 2 and 5% of it (root mean squares), though their gaps are 17% wider. Those tests were made before starts that rearrange the film were added at −1. With about twice the starts, that form's energy then stayed within 0.05 eV at 11 of 16 sites, fell at two, by up to 0.7 eV (about half of r²SCAN's gap), and rose at three, by up to 0.5. In cells eight times as large, 20 forms with two electrons trapped beside one H were relaxed again too. Five of the nine whose filled level lay over r²SCAN's conduction edge or within 0.3 eV of it gave them to the band, but none of 11 deeper ones. With their electrons kept, their levels moved by 0.05 eV (root mean square; 3% of r²SCAN's gap). ", "lab_check": "We found no measured thermodynamic level or formation energy of this defect in an amorphous film, so those and their trends with composition are unchecked. In crystalline ZnO, r²SCAN makes H on an O site a shallow donor, as is observed. Five of hydrogen's harmonic wavenumbers in crystalline ZnO and In₂O₃ were 5.3% from measured ones in r²SCAN (root mean square, with the stretches' anharmonicity taken out), which just misses our bar of 5%. This defect's two were 8% low and 5% high. HSE06's gap of amorphous InGaZnO₄ is 21% under measured ones, and DD-PBE0's and HISS's are 8 to 9% over.", "cell": {"atoms": "In48 Ga12 Zn12 O102", "side_Å": 13.05, "film's_density_g/cm³": 6.37}, "site": "cell 4, site 98 (In3Zn), an O that was chosen at random, apart from its cell's others", "that_O_in_the_perfect_film": {"its_metals_(and_how_many_O_each_has)": "Zn at 2.02 Å (4 O), In at 2.09 Å (5 O), In at 2.15 Å (6 O), In at 2.25 Å (6 O)", "Bader_charge_e": -1.29, "electron's_potential_energy_over_the_mean_at_O_eV": -0.07, "atoms_within_3.5_Å_xyz": "O 0.00 0.00 0.00; Zn 1.03 -1.47 0.93; In 1.27 1.22 -1.13; In -1.82 -0.72 -0.89; In -0.81 1.68 1.25; O -2.57 0.99 0.28; O 1.01 1.21 2.32; O -0.60 -1.91 -2.15; O 0.29 2.97 -0.03; O -2.11 -1.66 1.35; O 1.37 -2.77 -0.45; Zn 1.45 -1.83 -2.21; O 2.59 -0.26 -1.90; O 3.03 -0.83 1.10; O 2.77 1.82 0.24; O 0.52 -1.78 2.77; O 0.37 1.78 -2.88; Ga 2.78 0.88 1.89"}, "cell's_gap_eV": {"r²SCAN": 1.27, "HSE06": 2.29, "DD-PBE0": 3.04, "HISS": 3.21, "HSE06, relaxed": 2.35}, "calculated_static_permittivity_in_the_correction": 14.0, "charges": [{"charge": "+1", "starting_structures": "25", "hydrogen_is": "H on metal", "hydrogen": [{"nearest_O_Å": 2.725, "its_metals": "In at 1.87 Å (4 O), Zn at 2.18 Å (3 O), In at 2.30 Å (5 O)", "Bader_charge_e": -0.48}], "from_the_chosen_site_Å": 0.28, "film's_change": {"furthest_move": "O by 0.30 Å"}, "atoms_within_3.5_Å_xyz": "H 0.00 0.00 0.00; In 1.04 1.26 -0.91; Zn 0.98 -1.53 1.21; In -2.07 -0.63 -0.78; In -1.03 1.96 1.52; O 0.74 1.13 2.37; O -0.78 -1.74 -1.96; O -2.49 1.12 0.32; O 1.19 -2.66 -0.28; Zn 1.29 -1.72 -2.03; O 2.42 -0.15 -1.71; O 0.11 3.08 0.17; O -2.25 -1.49 1.50; O 2.85 -0.73 1.27; O 2.57 1.92 0.40; O 0.19 1.88 -2.66; Ga 2.57 0.99 2.05; O 0.35 -1.72 2.97", "H's_wavenumbers_cm⁻¹": [1292, 742, 661], "formation_energy_eV": {"r²SCAN": 3.05, "HSE06": 2.96, "DD-PBE0": 3.3, "HISS": 3.54, "HSE06, relaxed": 3.0}, "of_which_the_images'_correction_in_r²SCAN_eV": 0.09, "a_lower_form_one_hop_away": {"hop": "from H on metal to a hydroxyl", "barrier_in_r²SCAN_eV": 1.33, "formation_energy_eV": {"r²SCAN": 2.89, "HSE06": 2.78, "DD-PBE0": 3.13, "HISS": 3.59, "HSE06, relaxed": 2.81}}, "to_add_for_a_free_energy_eV": {"for its O, against 0.2 bar of O₂": {"100 °C": -0.39}, "for its H, against 0.05 bar of H₂": {"100 °C": 0.28, "250 °C": 0.4}, "note": "Those two gases can't be in equilibrium together. In H₂, water sets a far lower potential for O, which wasn't calculated."}}, {"charge": "0", "starting_structures": "7, of which 4 gave electrons to the conduction band", "hydrogen_is": "H on metal", "hydrogen": [{"nearest_O_Å": 2.387, "its_metals": "Zn at 1.67 Å (3 O), In at 2.14 Å (5 O)", "Bader_charge_e": -0.5}], "trapped_electrons": {"of_the_highest_filled_level": "Ga with 4 O has 21% (and gains 0.40 e), In with 5 O has 14% (and gains 0.29 e)", "closest_of_those_metals": "Ga–In at 3.23 Å, against 3.42 in the perfect film"}, "from_the_chosen_site_Å": 0.93, "film's_change": {"furthest_move": "O by 3.74 Å", "move_over_0.5_Å": "3 O", "bonds_broken": "2 In–O and 1 Ga–O", "bonds_made": "4 In–O and 1 Zn–O"}, "trapped_electrons'_Kohn–Sham_level_eV": {"r²SCAN": -0.18, "HSE06": -0.69, "DD-PBE0": -1.4, "HISS": -1.3}, "formation_energy_eV": {"r²SCAN": 6.56, "HSE06": 6.54, "DD-PBE0": 6.57, "HISS": 7.09}}, {"charge": "−1", "starting_structures": "117, of which 90 gave electrons to the conduction band, 2 trapped their charge elsewhere in the film and 3 went to another place or bonding", "hydrogen_is": "H on metal", "hydrogen": [{"nearest_O_Å": 2.655, "its_metals": "In at 1.83 Å (4 O), Zn at 1.94 Å (3 O)", "Bader_charge_e": -0.48}], "trapped_electrons": {"of_the_highest_filled_level": "In with 4 O has 28% (and gains 0.85 e), In with 5 O has 5% (and gains 0.22 e)", "closest_of_those_metals": "In–In at 3.11 Å, against 3.49 in the perfect film"}, "from_the_chosen_site_Å": 0.37, "film's_change": {"furthest_move": "O by 1.82 Å", "move_over_0.5_Å": "1 O and 1 In", "bonds_broken": "2 In–O", "bonds_made": "1 In–O"}, "atoms_within_3.5_Å_xyz": "H 0.00 0.00 0.00; In 0.90 1.19 -1.06; Zn 0.74 -1.52 0.96; In -1.18 1.84 1.38; In -2.26 -0.84 -1.04; O 0.60 1.16 2.31; O 0.93 -2.60 -0.63; O -2.65 0.98 0.18; O 2.67 -0.78 1.11; O 2.33 -0.16 -1.88; O -0.07 3.02 0.05; O 2.41 1.89 0.26; Zn 1.18 -1.67 -2.46; Ga 2.39 0.93 1.91; O 0.19 -1.68 2.78; O -2.47 -1.62 1.46; O 0.08 1.90 -2.78", "H's_wavenumbers_cm⁻¹": [1396, 765, 634], "trapped_electrons'_Kohn–Sham_level_eV": {"r²SCAN": 0.21, "HSE06": -0.17, "DD-PBE0": -0.83, "HISS": -0.54, "HSE06, relaxed": -0.36}, "formation_energy_eV": {"r²SCAN": 6.16, "HSE06": 5.85, "DD-PBE0": 5.57, "HISS": 6.02, "HSE06, relaxed": 5.78}, "of_which_the_images'_correction_in_r²SCAN_eV": 0.07, "to_add_for_a_free_energy_eV": {"for its O, against 0.2 bar of O₂": {"100 °C": -0.39}, "for its H, against 0.05 bar of H₂": {"100 °C": 0.29}, "note": "Those two gases can't be in equilibrium together. In H₂, water sets a far lower potential for O, which wasn't calculated."}}], "level_(+1/−1)_from_the_conduction_edge_eV": {"r²SCAN": 1.55, "HSE06": 1.44, "DD-PBE0": 1.13, "HISS": 1.24, "HSE06, relaxed": 1.39}, "that_level_with_the_lower_forms_one_hop_away_eV": {"r²SCAN": 1.64, "HSE06": 1.54, "DD-PBE0": 1.22, "HISS": 1.21, "HSE06, relaxed": 1.49}, "stable_charge_at_the_conduction_edge,_before_any_hop": {"r²SCAN": "+1", "HSE06": "+1", "DD-PBE0": "+1", "HISS": "+1", "HSE06, relaxed": "+1"}, "those_methods_agree_on_it": true, "formation_energy_of_this_site's_vacancy_with_no_H,_before_any_settling_elsewhere,_by_charge_eV": {"+2": {"r²SCAN": 3.26, "HSE06": 3.27, "DD-PBE0": 3.95, "HISS": 4.23, "HSE06, relaxed": 3.32}, "0": {"r²SCAN": 3.78, "HSE06": 3.54, "DD-PBE0": 3.58, "HISS": 4.03, "HSE06, relaxed": 3.54}}, "energy_of_filling_it_from_H₂,_for_each_H,_with_electrons_at_the_conduction_edge_eV": {"from charge 0 to +1": {"r²SCAN": -0.73, "HSE06": -0.58, "DD-PBE0": -0.28, "HISS": -0.49, "HSE06, relaxed": -0.54}, "from charge +2 to +1": {"r²SCAN": -0.21, "HSE06": -0.31, "DD-PBE0": -0.65, "HISS": -0.68, "HSE06, relaxed": -0.33}}, "notes": ["At charge 0, in relaxed HSE06, the electrons lie in the conduction band, so there is no value.", "At charge 0, in r²SCAN, the highest filled level lies over the conduction edge or within 0.6 eV of it, so in a larger cell the band may take its electrons.", "At charge 0, the program warns of gap_may_close in relaxed HSE06.", "At charge 0, relaxing in HSE06 led to another structure, with a move of 2.0 Å, so that has no value.", "At charge −1, in r²SCAN and HSE06, the highest filled level lies over the conduction edge or within 0.3 eV of it, so in a larger cell the band may take its electrons.", "At charge −1, a start in which the vacancy or its H went to another place or bonding lay 0.1 eV lower in the search."], "note_on_the_runs": "A run of rough relaxations has up to four, with the time of all and the steps of the longest.", "run_times": ["rough r²SCAN relaxations of a search, in our DFT code, 13 runs (174 atoms): 46 to 350 s each on 8 vCPUs (AMD EPYC).", "relaxations with a learned potential, and not DFT, 2 runs (174 atoms): 7 s each on one shared H100.", "rough r²SCAN relaxations of a search, in our DFT code, 37 runs (174 atoms): 121 to 2,765 s each on 4 vCPUs (AMD EPYC, AMD EPYC 9755, Intel Xeon).", "r²SCAN relaxation and single point, in our DFT code, 4 runs (174 atoms): 177 to 385 s each on 8 vCPUs (AMD EPYC, AMD EPYC 9755).", "single points in HSE06, DD-PBE0, HISS, with the search for lower states, in our DFT code, 3 runs (174 atoms): 45 to 150 s each on one H100.", "HSE06 relaxation and single point, in our DFT code, 3 runs (174 atoms): 25 to 60 s each on one H100.", "single points in HSE06, DD-PBE0, HISS, with the search for lower states, in our DFT code, 2 runs (174 atoms): 40 to 48 s each on one H200.", "HSE06 relaxation and single point, in our DFT code, 2 runs (174 atoms): 21 to 33 s each on one H200.", "r²SCAN force constants by finite differences, in our DFT code, 3 runs (174 atoms): 224 to 325 s each on 8 vCPUs (AMD EPYC, AMD EPYC 9755).", "the molecule O₂ in each method, in our DFT code (2 atoms): 58 s on one H200.", "the molecule H₂ in each method, in our DFT code (2 atoms): 136 s on one H200.", "r²SCAN relaxation and single point, in our DFT code (174 atoms): 15 s on one H200.", "single points in r²SCAN, HSE06, DD-PBE0, HISS, with the search for lower states, in our DFT code (174 atoms): 136 s on one H200.", "single points in HSE06, with the search for lower states, in our DFT code (174 atoms): 38 s on one H200."]}